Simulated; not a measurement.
{"film": "amorphous Ga–Zn oxide (Ga:Zn = 5:1)", "defect": "one added H", "series": "Added H atoms in amorphous Ga–Zn oxide (Ga:Zn = 5:1), from site to site", "method": "Plane-wave PAW DFT in our DFT code, at the one k-point (¼, ¼, ¼) and at the film's own fixed lattice. r²SCAN found the structures, with the middle of a smooth cutoff at 330 eV in the searches and then at 540 eV. HSE06, DD-PBE0 and HISS are single points at those structures, at 510 eV. DD-PBE0 has 1/ε∞ = 0.309 of exact exchange, by the film's calculated ε∞, and HISS is a double range-separated hybrid. An even number of electrons was relaxed without spin, and then tested for a lower magnetic state in r²SCAN, but in the hybrids only at saddles with a narrow gap. \"HSE06, relaxed\" is no single point, but has each structure converged again in HSE06. At each charge DFT relaxed starting structures about the site, and for a full shell that stayed there a learned potential proposed more. The lowest form at the site was taken, which needn't be the lowest in the cell. Where hops were searched, it then settled, step by step, into any lower minimum that it reaches with its electrons kept, either over less than 0.2 eV or, if that minimum is no hop away, by a way no higher than its lowest hop. Values are for the settled form unless they say otherwise. H was searched throughout one sphere, of radius 3.5 Å about an O, so its forms lie at different places. At +1 it's a hydroxyl. At −1 it was searched as H⁻ on metal, and separately as a hydroxyl beside two electrons that metals trap within 4.2 Å of the H, and a level takes the lower of those in each method unless it says otherwise. That second search mostly began by drawing two metals together as the O between them made way. It had no learned potential, hops or settling, so how fast its form arises is unknown, and charge 0 wasn't started from it. A formation energy has the Fermi level at the conduction edge, counts O from ½O₂ and H from ½H₂ at rest, and has Kumagai and Oba's correction for a charge's images. A level (q/q′) is the Fermi level at which those charges tie. Levels are counted from the same method's conduction edge in the perfect cell, with its atoms at rest, so a negative one is in the gap and a positive one in the band. That edge is at Γ, from a 2×2×2 mesh. Electrons that spread over more than a quarter of the atoms are the band's, and give no value. Atoms' shares and charges, lengths and harmonic wavenumbers are r²SCAN's. A free energy adds the ideal gas and three modes for each atom that comes or goes, and no other change in the film's vibrations or edges. To see whether the glass itself had relaxed, each full shell's form was undone, with any missing O put back in the best of up to 25 holes. A form one hop away wasn't, and may include such a gain. It's the end of one of the lowest few hops, and others may end lower. In, Ga and Zn count as bonded to O within 2.65, 2.35 and 2.5 Å, and to H within 2.45, 2.2 and 2.25. A bond to O is broken or made if it passes that by 0.15 Å on both sides. Coordinates are in Å from the O, the vacant site, the H or the middle of two H.", "film's_making": "The film is modelled by 8 cubic, periodic and stoichiometric cells of 174 atoms, with no surface and no hydrogen of their own. A learned potential cooled each from a melt, at 10 K/ps from 1,900 to 700 K, at no pressure. r²SCAN relaxed the cells to zero pressure, though a cube keeps a shear stress of about 1 GPa, and aged them: it put a vacancy (neutral, and +2) or a proton at each O, or a hydride beside each metal atom, relaxed, undid that and relaxed again, and kept any form that was over 0.04 eV lower with no O–O or metal–metal bond. A wider search can still find lower ones. A sputtered or ALD film isn't made so, and its structure may differ.", "known_errors": "At 34 sites r²SCAN's search was repeated with twice the effort and another seed. Of their 60 forms, 49 kept their energy within 0.05 eV. Seven came out lower, by up to 0.4 eV (about 30% of r²SCAN's gap), and four higher, by up to 0.75. Forms in five compositions were relaxed again in cells eight times as large, in r²SCAN at the lower cutoff and with no new search. Some bare vacancies then gave their electrons to the band, and fell by 0.4 to 1.5 eV (30% of r²SCAN's gap or more), so the small cell can hold forms that a film wouldn't. They were all three neutral ones whose filled level lay within 0.3 eV of the conduction edge, three of 13 from there to 0.7, and seven of nine at +1 within 0.6, but none of 13 deeper forms. With electrons kept at the defect, 39 levels moved by 0.05 eV (root mean square; 4% of that gap), and 81 formation energies by 0.06, but 20 others, in which more than five atoms move over 0.5 Å, by 0.18 (15%). At the same structures, 16 r²SCAN levels differed in VASP by 0.04 eV, and 40 formation energies by 0.07 (root mean squares; 3 and 5% of the gap). From each method's conduction edge, 29 levels lay on average 0.57 eV higher in r²SCAN than in the RPA with G₀W₀'s edge, and 0.40 higher in HSE06 (19 and 14% of G₀W₀'s gap). DD-PBE0's and HISS's differed from the RPA's by 2 and 5% of it (root mean squares), though their gaps are 17% wider. Those tests were made before the hydroxyl was searched at −1. With about twice the starts its energy stayed within 0.05 eV at 17 of 24 sites, fell at six, by up to 0.3 eV (about 25% of r²SCAN's gap), and rose at one, by 0.4. A site then also starts from the whole cell's other minima, which lowered about one in eight, by a median of 0.3 eV and up to 1.2. Others may be missed by as much. In cells eight times as large, 20 forms with two electrons trapped beside one H were relaxed again too. Five of the nine whose filled level lay over r²SCAN's conduction edge or within 0.3 eV of it gave them to the band, but none of 11 deeper ones. With their electrons kept, their levels moved by 0.05 eV (root mean square; 3% of r²SCAN's gap). With the hydroxyl, 13 r²SCAN levels differed in VASP by 0.02 eV (2% of the gap), and 11 lay on average 0.57 eV over the RPA's, HSE06's 0.36 over, DD-PBE0's 0.04 under and HISS's 0.06 over (19, 12, 1 and 2% of G₀W₀'s gap). The correction for images puts its whole charge at the H, which by a model of two point charges lowers its level by about 0.02 eV.", "lab_check": "We found no measured thermodynamic level or formation energy of this defect in an amorphous film, so those and their trends with composition are unchecked. r²SCAN and HSE06 make H a shallow donor in crystalline ZnO, In₂O₃ and β-Ga₂O₃, as H or muonium is observed to be, while DD-PBE0 and HISS put its (+1/−1) level 0.3 eV under β-Ga₂O₃'s conduction edge. In dense amorphous InGaZnO₄ each method makes the lowest H⁺ stabler than the lowest H⁻ up to the conduction edge, in all eight cells, and in HSE06 no neutral atom was stable at any of 58 sites, as measured carriers and muons imply. A hydroxyl beside two trapped electrons, which was searched after that check, is stabler than the cell's lowest H⁺ at the edge in one of them in DD-PBE0 and HISS, and in none in r²SCAN or HSE06. With no bar set, H⁻'s filled level there (at the 50 or so sites where it stood out from the valence band) was on average 27% shallower in HSE06 than a measured state that grows with H but may be OH's, and 3 to 6% deeper in HISS and DD-PBE0. Five of hydrogen's harmonic wavenumbers in crystalline ZnO and In₂O₃ were 5.3% from measured ones in r²SCAN (root mean square, with the stretches' anharmonicity taken out), which just misses our bar of 5%. HSE06's gap of amorphous InGaZnO₄ is 21% under measured ones, and DD-PBE0's and HISS's are 8 to 9% over.", "cell": {"atoms": "Ga60 Zn12 O102", "side_Å": 12.89, "film's_density_g/cm³": 5.2}, "site": "cell 2, site 131, an O that was chosen at random, apart from its cell's others", "cell's_gap_eV": {"r²SCAN": 2.14, "HSE06": 3.33, "DD-PBE0": 4.63, "HISS": 4.25, "HSE06, relaxed": 3.37}, "calculated_static_permittivity_in_the_correction": 11.0, "charges": [{"charge": "+1", "starting_structures": "58, of which 21 went to another place or bonding", "hydrogen_is": "a hydroxyl", "hydrogen": [{"nearest_O_Å": 0.977, "next_O_Å": 2.08, "between_those_O_Å": 3.02, "nearest_O's_metals": "Ga at 1.95 Å (4 O), Ga at 1.99 Å (5 O)", "Bader_charge_e": 0.61}], "from_the_chosen_site_Å": 3.65, "film's_change": {"furthest_move": "Zn by 0.68 Å", "move_over_0.5_Å": "1 Zn", "bonds_broken": "1 Zn–O"}, "atoms_within_3.5_Å_xyz": "H 0.00 0.00 0.00; O 0.12 -0.84 -0.48; O -0.75 1.47 1.27; Ga -1.27 -2.11 0.03; Ga 1.88 -1.70 -0.14; Zn -0.60 -0.10 2.57; O -1.81 -1.39 1.61; Zn 0.71 0.99 -2.67; O 1.90 1.77 -1.46; Ga -2.33 1.98 0.33; O 0.94 -2.71 1.32; O 2.60 -0.77 -1.63; O -2.76 1.10 -1.25; O -2.35 -1.95 -1.57", "H's_wavenumbers_cm⁻¹": [3530, 982, 771], "formation_energy_eV": {"r²SCAN": 0.08, "HSE06": 0.35, "DD-PBE0": 0.88, "HISS": 0.72, "HSE06, relaxed": 0.37}, "of_which_the_images'_correction_in_r²SCAN_eV": 0.15}, {"charge": "0", "searched_without": "any start from the hydroxyl beside trapped electrons, which with one electron may be a form too, and the lowest", "starting_structures": "2, of which 2 gave electrons to the conduction band", "no_form": "r²SCAN found none here, and the hybrids weren't tried."}, {"charge": "−1", "searched_as": "H⁻ on metal", "starting_structures": "45, of which 8 went to another place or bonding and 2 gave electrons to the conduction band", "hydrogen_is": "H on metal", "hydrogen": [{"nearest_O_Å": 2.397, "its_metals": "Ga at 1.68 Å (4 O), Ga at 1.97 Å (5 O)", "Bader_charge_e": -0.49}], "from_the_chosen_site_Å": 2.2, "film's_change": {"furthest_move": "O by 0.63 Å", "move_over_0.5_Å": "1 O", "bonds_made": "1 Ga–O"}, "atoms_within_3.5_Å_xyz": "H 0.00 0.00 0.00; Ga 1.04 -1.32 0.01; Ga 0.49 0.86 1.70; O 1.93 -0.37 1.38; O -0.10 1.92 -1.53; O -1.36 1.51 1.42; O -0.40 -2.32 0.85; Ga -1.56 1.98 -0.37; O 1.98 -0.99 -1.68; O 1.30 2.37 0.79; O -0.61 -1.30 -2.50; Zn -0.89 0.65 -2.73; Ga 1.60 2.41 -1.01; O -0.09 -0.35 3.14; O -2.58 0.97 -1.60; Ga -0.48 -2.05 2.65", "H's_wavenumbers_cm⁻¹": [1557, 905, 804], "highest_filled_Kohn–Sham_level_with_over_8%_on_H,_where_near_or_over_the_valence_edge_eV": {"r²SCAN": -1.84, "HSE06": -2.82, "DD-PBE0": -4.06, "HISS": -3.66, "HSE06, relaxed": -2.82}, "formation_energy_eV": {"r²SCAN": 0.92, "HSE06": 0.72, "DD-PBE0": 0.19, "HISS": 0.43, "HSE06, relaxed": 0.7}, "of_which_the_images'_correction_in_r²SCAN_eV": 0.14, "a_lower_form_one_hop_away": {"hop": "H moves among the metals", "barrier_in_r²SCAN_eV": 0.59, "formation_energy_eV": {"r²SCAN": 0.45, "HSE06": 0.25, "DD-PBE0": -0.3, "HISS": -0.15, "HSE06, relaxed": 0.22}}, "to_add_for_a_free_energy_eV": {"for its H, against 0.05 bar of H₂": {"100 °C": 0.32}}}, {"charge": "−1", "searched_as": "a hydroxyl beside two trapped electrons", "starting_structures": "82, of which 22 went to another place or bonding, 2 gave electrons to the conduction band and 3 trapped their charge elsewhere in the film", "hydrogen_is": "a hydroxyl", "hydrogen": [{"nearest_O_Å": 0.974, "next_O_Å": 2.14, "between_those_O_Å": 2.96, "nearest_O's_metals": "Ga at 1.96 Å (5 O), Ga at 2.02 Å (5 O), Ga at 2.30 Å (5 O)", "Bader_charge_e": 0.62}], "trapped_electrons": {"of_the_highest_filled_level": "Ga with 3 O has 26% (and gains 0.79 e), Ga with 4 O has 13% (and gains 0.37 e)", "closest_of_those_metals": "Ga–Ga at 2.48 Å, against 3.13 in the perfect film"}, "from_the_chosen_site_Å": 3.38, "film's_change": {"furthest_move": "O by 1.12 Å", "move_over_0.5_Å": "8 O, 1 Zn and 1 Ga", "bonds_broken": "5 Ga–O and 3 Zn–O", "bonds_made": "4 Ga–O and 2 Zn–O"}, "atoms_within_3.5_Å_xyz": "H 0.00 0.00 0.00; O -0.74 0.31 -0.55; O 1.35 0.73 1.50; O -1.58 0.40 1.87; Ga -0.07 1.79 -1.74; Ga -1.80 -1.39 1.28; O 1.71 1.46 -1.35; Ga -1.65 -0.73 -1.93; O -0.17 -1.74 2.05; Ga -1.95 1.80 0.72; Ga 0.15 -0.03 2.84; O -2.17 -1.94 -0.46; O -0.81 2.87 -0.36; O 2.58 -1.48 -0.98; Zn 1.43 2.59 1.17; Ga 3.04 0.28 -0.96; O -0.33 -1.86 -2.58; O -1.16 0.85 -2.93; Zn 1.27 -2.75 -1.72", "H's_wavenumbers_cm⁻¹": [3576, 883, 772], "trapped_electrons'_Kohn–Sham_level_eV": {"r²SCAN": -1.05, "HSE06": -1.8, "DD-PBE0": -2.95, "HISS": -2.43, "HSE06, relaxed": -1.83}, "formation_energy_eV": {"r²SCAN": 0.91, "HSE06": 0.72, "DD-PBE0": 0.25, "HISS": 0.48, "HSE06, relaxed": 0.69}, "of_which_the_images'_correction_in_r²SCAN_eV": 0.07, "relaxed_at_+1,_in_r²SCAN_at_the_lower_cutoff": {"over_the_form_given_at_+1_eV": 0.35, "film's_furthest_atom_from_its_first_place_Å": 1.02}}], "level_(+1/−1)_from_the_conduction_edge_eV": {"r²SCAN": 0.41, "HSE06": 0.19, "DD-PBE0": -0.35, "HISS": -0.14, "HSE06, relaxed": 0.16}, "that_level_with_each_form_at_−1_eV": {"searched as H⁻ on metal": {"r²SCAN": 0.42, "HSE06": 0.19, "DD-PBE0": -0.35, "HISS": -0.14, "HSE06, relaxed": 0.16}, "searched as a hydroxyl beside two trapped electrons": {"r²SCAN": 0.41, "HSE06": 0.19, "DD-PBE0": -0.32, "HISS": -0.12, "HSE06, relaxed": 0.16}}, "that_level_with_the_lower_forms_one_hop_away_eV": {"r²SCAN": 0.19, "HSE06": -0.05, "DD-PBE0": -0.59, "HISS": -0.43, "HSE06, relaxed": -0.07}, "stable_charge_at_the_conduction_edge,_before_any_hop": {"r²SCAN": "+1", "HSE06": "+1", "DD-PBE0": "−1", "HISS": "−1", "HSE06, relaxed": "+1"}, "those_methods_agree_on_it": false, "notes": ["At charge +1, it settled outside the places or the bonding that were searched, and the values are for where it went.", "In HSE06 and relaxed HSE06, the other charge is the stable one after that hop."], "note_on_the_runs": "A run of rough relaxations has up to four, with the time of all and the steps of the longest.", "run_times": ["rough r²SCAN relaxations of a search, in our DFT code, 57 runs (174 to 175 atoms): 88 to 2,952 s each on 4 vCPUs (AMD EPYC, Intel Xeon).", "relaxations with a learned potential, and not DFT, 2 runs (175 atoms): 7 s each on one shared H100.", "r²SCAN relaxation and single point, in our DFT code, 5 runs (174 to 175 atoms): 158 to 462 s each on 8 vCPUs (AMD EPYC, Intel Xeon).", "single points in HSE06, DD-PBE0, HISS, with the search for lower states, in our DFT code, 3 runs (175 atoms): 38 to 42 s each on one H100.", "HSE06 relaxation and single point, in our DFT code, 3 runs (175 atoms): 22 to 36 s each on one H100.", "r²SCAN force constants by finite differences, in our DFT code, 3 runs (175 atoms): 541 to 788 s each on 8 vCPUs (Intel Xeon).", "the molecule H₂ in each method, in our DFT code (2 atoms): 41 s on one H200.", "single points in HSE06, DD-PBE0, HISS, with the search for lower states, in our DFT code (174 atoms): 733 s on 16 vCPUs (AMD EPYC).", "HSE06 relaxation and single point, in our DFT code (174 atoms): 529 s on 16 vCPUs (Intel Xeon).", "single points in r²SCAN, HSE06, DD-PBE0, HISS, with the search for lower states, in our DFT code (174 atoms): 7,914 s on 32 vCPUs (Intel Xeon).", "single points in HSE06, with the search for lower states, in our DFT code (174 atoms): 40 s on one H100."]}